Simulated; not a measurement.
{"material": "GaN with Yb on 4.17% of the cation sites, stress-free", "series": ["GaN with 2 X on cation sites, in a cell of 48 formula units, stress-free: the element X changes", "GaN with n Yb on cation sites, in a cell of 48 formula units, stress-free: the number n changes"], "method": "Plane-wave PAW DFT in our DFT code, with static nuclei, in a neutral periodic cell of 48 formula units, Ga46Yb2N48. Structures were searched with the learned potential PET-MAD, which also proposed the steps, and relaxed on r²SCAN+rVV10's forces at the k-point (¼, ¼, ¼). Values in r²SCAN, PBEsol and LDA are each relaxed again in that functional, on its own lattice, and HSE06's are single points on the r²SCAN+rVV10 structures. Energies, gaps and charges are taken on four k-points that include Γ, after a search for lower electronic states, which also tries spin in the main method, and in the others if the gap is narrow. A gap is between the last filled and the first empty level there, a defect's included. The smooth cutoff is centred at 570 eV, or 510 eV in HSE06. The cell's size and c/a are free, and it keeps its hexagonal or cubic shape. The cations are in one fixed quasi-random arrangement. The 4f shell of Yb is held in the core. Coordinations are Hoppe's effective ones, with their weighted bond lengths. The layered structure is the wurtzite's own cell, relaxed with each column's mean buckling held at zero, so it needn't be a minimum. Rock salt and zinc blende have a quasi-random arrangement of their own. Two cells' levels are lined up by the mean electrostatic potential at their N atoms. There is no vibrational, surface or interface energy.", "known_errors": ["The checks against measurements give mean differences, for r²SCAN+rVV10 unless another method is named. Our marks were set beforehand. A value's is in brackets, and changes between compositions or stresses have to be within 50% of their size, with 80% going the right way.", "The lattice constant a, against AlScN and GaScN films: 0.8% off on 13 values (mark 1%); the changes are 31% off; 9 of 9 go the right way. This met our marks.", "The ratio c/a, against AlScN, AlBN, GaScN and ZnMgO films: 0.9% off on 20 values (mark 1.5%); the changes are 33% off; 12 of 12 go the right way. This met our marks.", "The HSE06 gap, against AlScN, AlBN, AlYN and ZnMgO films: 12% off on 13 values (mark 10%); the changes are 39% off; 7 of 8 go the right way. This missed our marks.", "The dopant's share past which rock salt is lower than wurtzite, against where it first appears in films: 33% off on 4 values (mark 25%). This missed our marks. It's 49% against 35 to 40% in AlScN, 37% against 58% in ZnMgO, and 19% against 30% in AlCrN.", "Other dopants weren't checked, nor the effects of vacancies or strain.", "VASP's r²SCAN+rVV10 differs by 1% on 7 energies (of 339 meV per formula unit on average).", "In undoped crystals, on 33 energies (of 350 meV per formula unit on average), the differences from the RPA are 3% for r²SCAN+rVV10, 5% for r²SCAN, 9% for PBEsol, 6% for LDA and 4% for HSE06.", "A doped cell's stress-free phases are searched twice, the second time harder. So a lower form may remain.", "Another quasi-random arrangement of the dopants changed 36 energies between phases by 5% on average, and 27 meV per formula unit at most."], "energy_over_the_wurtzite_phase_meV_per_formula_unit": {"layered hexagonal (held flat)": {"r²SCAN+rVV10": 454.2, "r²SCAN": 460.5, "PBEsol": 431.8, "LDA": 448.4, "HSE06": 455.7, "methods_agree_on_the_sign": "yes"}, "rock salt": {"r²SCAN+rVV10": 817.7, "r²SCAN": 873.6, "PBEsol": 784.8, "LDA": 801.8, "HSE06": 883.7, "methods_agree_on_the_sign": "yes"}, "zinc blende": {"r²SCAN+rVV10": 19.4, "r²SCAN": 19.7, "PBEsol": 16.8, "LDA": 16.1, "HSE06": 24.7, "methods_agree_on_the_sign": "yes"}}, "lowest_of_these": {"r²SCAN+rVV10": "wurtzite", "r²SCAN": "wurtzite", "PBEsol": "wurtzite", "LDA": "wurtzite", "HSE06": "wurtzite"}, "changes": {"from": "GaN, stress-free", "the layered hexagonal (held flat) phase's energy over the wurtzite phase's, in meV per formula unit": {"r²SCAN+rVV10": -36.0, "r²SCAN": -34.9, "PBEsol": -36.3, "LDA": -38.6, "HSE06": -34.0, "methods_agree_on_the_sign": "yes"}, "the rock salt phase's energy over the wurtzite phase's, in meV per formula unit": {"r²SCAN+rVV10": -73.6, "r²SCAN": -73.5, "PBEsol": -75.7, "LDA": -78.8, "HSE06": -71.4, "methods_agree_on_the_sign": "yes"}, "the zinc blende phase's energy over the wurtzite phase's, in meV per formula unit": {"r²SCAN+rVV10": 5.7, "r²SCAN": 5.7, "PBEsol": 5.2, "LDA": 5.3, "HSE06": 5.8, "methods_agree_on_the_sign": "yes"}, "the wurtzite phase's gap, in eV": {"r²SCAN+rVV10": 0.03, "r²SCAN": 0.03, "PBEsol": 0.04, "LDA": 0.03, "HSE06": 0.02, "methods_agree_on_the_sign": "too close to tell"}, "the wurtzite phase's last filled and first empty levels, in eV": {"HSE06": [-0.14, -0.12]}}, "phases": {"wurtzite": {"search": "PET-MAD relaxed 51 starts, of which 51 kept this phase, and r²SCAN+rVV10 refined 2.", "r²SCAN+rVV10": {"a_A": 3.199, "c_A": 5.195, "c_over_a": 1.624, "mean_u": 0.3775, "least_and_most_buckling_of_a_column_A": [0.52, 0.66], "volume_per_cation_site_A3": 23.02, "by_element": {"Ga": {"coordination": 4.0, "bond_A": 1.948, "bader_charge_e": 1.66}, "Yb": {"coordination": 4.0, "bond_A": 2.154, "bader_charge_e": 1.94}, "N": {"coordination": 3.9, "bond_A": 1.952, "bader_charge_e": -1.67}}}, "r²SCAN": {"a_A": 3.206, "c_A": 5.206}, "PBEsol": {"a_A": 3.204, "c_A": 5.205}, "LDA": {"a_A": 3.174, "c_A": 5.16}, "gap_eV": {"r²SCAN+rVV10": 2.4, "r²SCAN": 2.39, "PBEsol": 1.93, "LDA": 2.16, "HSE06": 3.28}}, "layered hexagonal (held flat)": {"r²SCAN+rVV10": {"a_A": 3.329, "c_A": 4.697, "c_over_a": 1.411, "mean_u": 0.5, "least_and_most_buckling_of_a_column_A": [0.0, 0.0], "volume_per_cation_site_A3": 22.54, "by_element": {"Ga": {"coordination": 3.5, "bond_A": 1.944, "bader_charge_e": 1.7}, "Yb": {"coordination": 4.5, "bond_A": 2.182, "bader_charge_e": 1.94}, "N": {"coordination": 3.5, "bond_A": 1.949, "bader_charge_e": -1.71}}}, "r²SCAN": {"a_A": 3.33, "c_A": 4.741}, "PBEsol": {"a_A": 3.335, "c_A": 4.709}, "LDA": {"a_A": 3.306, "c_A": 4.66}, "gap_eV": {"r²SCAN+rVV10": 1.84, "r²SCAN": 1.81, "PBEsol": 1.36, "LDA": 1.63, "HSE06": 2.66}, "last_filled_and_first_empty_levels'_shifts_from_the_wurtzite_phase_eV": {"HSE06": [0.59, -0.03]}}, "rock salt": {"search": "PET-MAD relaxed 51 starts, of which 51 kept this phase, and r²SCAN+rVV10 refined 2.", "r²SCAN+rVV10": {"a_A": 4.24, "volume_per_cation_site_A3": 19.06, "by_element": {"Ga": {"coordination": 5.9, "bond_A": 2.111, "bader_charge_e": 1.75}, "Yb": {"coordination": 6.0, "bond_A": 2.251, "bader_charge_e": 1.99}, "N": {"coordination": 5.9, "bond_A": 2.115, "bader_charge_e": -1.76}}}, "r²SCAN": {"a_A": 4.249}, "PBEsol": {"a_A": 4.25}, "LDA": {"a_A": 4.212}, "gap_eV": {"r²SCAN+rVV10": 1.06, "r²SCAN": 1.03, "PBEsol": 0.45, "LDA": 0.49, "HSE06": 1.82}, "last_filled_and_first_empty_levels'_shifts_from_the_wurtzite_phase_eV": {"HSE06": [0.27, -1.19]}}, "zinc blende": {"search": "PET-MAD relaxed 51 starts, of which 51 kept this phase, and r²SCAN+rVV10 refined 2.", "r²SCAN+rVV10": {"a_A": 4.516, "volume_per_cation_site_A3": 23.03, "by_element": {"Ga": {"coordination": 4.0, "bond_A": 1.948, "bader_charge_e": 1.65}, "Yb": {"coordination": 4.0, "bond_A": 2.151, "bader_charge_e": 1.93}, "N": {"coordination": 4.0, "bond_A": 1.952, "bader_charge_e": -1.66}}}, "r²SCAN": {"a_A": 4.526}, "PBEsol": {"a_A": 4.524}, "LDA": {"a_A": 4.483}, "gap_eV": {"r²SCAN+rVV10": 2.23, "r²SCAN": 2.22, "PBEsol": 1.76, "LDA": 2.0, "HSE06": 3.09}, "last_filled_and_first_empty_levels'_shifts_from_the_wurtzite_phase_eV": {"HSE06": [0.01, -0.18]}}}, "r²SCAN+rVV10_structure_of_the_wurtzite_phase": {"cell_A": [[9.598, 0.0, 0.0], [0.0, 11.082, 0.0], [0.0, 0.0, 10.39]], "fractional_positions": {"Ga": "0.9998 0.0012 0.9999; 0.1654 0.2516 0.9997; 0.0022 0.1673 0.2505; 0.1659 0.4187 0.2500; 0.9976 0.9991 0.5001; 0.1652 0.2559 0.5001; 0.0005 0.1667 0.7494; 0.1665 0.4175 0.7500; 0.9996 0.4999 0.0000; 0.1664 0.7482 0.0002; 0.0022 0.6671 0.2501; 0.1621 0.9139 0.2463; 0.9976 0.4995 0.5001; 0.1627 0.7461 0.4997; 0.0005 0.6658 0.7502; 0.1656 0.9156 0.7545; 0.3326 0.0008 0.0021; 0.5006 0.2501 0.0000; 0.3310 0.1722 0.2470; 0.4992 0.4124 0.2498; 0.5015 0.2549 0.4998; 0.3328 0.1681 0.7541; 0.4988 0.4161 0.7503; 0.3333 0.4999 0.0002; 0.4957 0.7510 0.9963; 0.3299 0.6674 0.2502; 0.5003 0.9181 0.2458; 0.3335 0.5005 0.4993; 0.5029 0.7466 0.5048; 0.3322 0.6660 0.7494; 0.5008 0.9174 0.7545; 0.6679 0.0009 0.0000; 0.8340 0.2489 0.0000; 0.6666 0.1661 0.2497; 0.8346 0.4111 0.2495; 0.6700 0.9987 0.4994; 0.8335 0.2482 0.4999; 0.6665 0.1667 0.7495; 0.8346 0.4149 0.7506; 0.6671 0.4951 0.9968; 0.8376 0.7527 0.9970; 0.8374 0.9209 0.2499; 0.6692 0.4977 0.5054; 0.8347 0.7509 0.5046; 0.6674 0.6662 0.7522; 0.8336 0.9181 0.7501", "Yb": "0.3335 0.0007 0.4945; 0.6668 0.6665 0.2466", "N": "0.0015 0.0038 0.1870; 0.1646 0.2535 0.1870; 0.0015 0.1665 0.4392; 0.1647 0.4209 0.4381; 0.0011 0.0000 0.6888; 0.1669 0.2508 0.6888; 0.0005 0.1669 0.9374; 0.1664 0.4176 0.9383; 0.9983 0.5002 0.1886; 0.1661 0.7478 0.1873; 0.9966 0.6641 0.4388; 0.1500 0.9069 0.4319; 0.9995 0.4996 0.6883; 0.1663 0.7500 0.6883; 0.0008 0.6655 0.9372; 0.1659 0.9156 0.9425; 0.3304 0.0029 0.1939; 0.5001 0.2476 0.1872; 0.3328 0.1860 0.4324; 0.5023 0.4202 0.4386; 0.3327 0.0003 0.7031; 0.4996 0.2497 0.6886; 0.3325 0.1679 0.9419; 0.4981 0.4158 0.9374; 0.3342 0.5000 0.1891; 0.4826 0.7574 0.1805; 0.3337 0.6674 0.4395; 0.5173 0.9061 0.4316; 0.3333 0.4998 0.6875; 0.4996 0.7505 0.6931; 0.3316 0.6653 0.9365; 0.5005 0.9184 0.9413; 0.6683 0.0004 0.1875; 0.8351 0.2460 0.1884; 0.6656 0.1662 0.4386; 0.8331 0.4140 0.4387; 0.6663 0.0001 0.6882; 0.8335 0.2489 0.6880; 0.6668 0.1671 0.9379; 0.8353 0.4148 0.9377; 0.6673 0.4820 0.1820; 0.8500 0.7600 0.1823; 0.6699 0.6636 0.4552; 0.8339 0.9165 0.4387; 0.6672 0.4983 0.6933; 0.8344 0.7509 0.6926; 0.6671 0.6663 0.9436; 0.8337 0.9188 0.9370"}}, "run_times": ["one phase's search with PET-MAD, and its r²SCAN+rVV10 relaxations in our DFT code, 6 runs (96 atoms): 134 to 353 s each on 8 vCPUs (AMD EPYC, Intel Xeon).", "one route's r²SCAN+rVV10 relaxations and elastic bands in our DFT code, with starts and steps from PET-MAD (96 atoms): 1,730 s on 8 vCPUs (Intel Xeon).", "r²SCAN+rVV10 single points in our DFT code, with a search for lower electronic states and Bader charges (96 atoms): 1,808 s on 8 vCPUs (Intel Xeon).", "the phases, bands and saddle relaxed again in r²SCAN, in our DFT code, with steps from PET-MAD (96 atoms): 734 s on 8 vCPUs (AMD EPYC).", "r²SCAN single points in our DFT code, with a search for lower electronic states (96 atoms): 618 s on 8 vCPUs (Intel Xeon).", "the phases, bands and saddle relaxed again in PBEsol, in our DFT code, with steps from PET-MAD (96 atoms): 328 s on 8 vCPUs (Intel Xeon).", "PBEsol single points in our DFT code, with a search for lower electronic states (96 atoms): 388 s on 8 vCPUs (Intel Xeon).", "the phases, bands and saddle relaxed again in LDA, in our DFT code, with steps from PET-MAD (96 atoms): 560 s on 8 vCPUs (Intel Xeon).", "LDA single points in our DFT code, with a search for lower electronic states (96 atoms): 263 s on 8 vCPUs (Intel Xeon).", "HSE06 single points in our DFT code, with a search for lower electronic states (96 atoms): 2,038 s on 16 vCPUs (AMD EPYC)."]}